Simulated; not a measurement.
{"step": "SiH4* + Br* → SiH3* + HBr*", "face": "ScSi(010)", "about": "Part of a network of reactions for the thermal atomic layer deposition of ScSi on itself. The slab was cut from the crystal at rev-vdW-DF2's lattice (a = 3.975, b = 9.870, c = 3.658 Å), and is 7.6 Å thick, with its lowest 50% of atoms held and Sc and Si outermost. In rev-vdW-DF2 it had the lowest surface energy of 26 endings of 9 low-index faces that aren't polar, each in its smallest cell, at chemical potentials midway between those of the film's equilibria with its two neighbouring solids. In rev-vdW-DF2's tests of this slab with Cl, CO and an adatom, a finer k-mesh than the energies' moved an energy of adsorption by up to 0.01 eV (0.6%), a wider cell (where the site was the same) by 0.007 eV (0.3%), and more held layers by 0.02 eV (1.1%), where the percentages are of those energies' mean size. Its low work function can bring the program's warning of density in the vacuum, but 7.5 Å more vacuum moved the energies of HN(CH₃)₂, CH₃ and Br by at most 0.001 eV (0.1% of their binding).", "method": "Plane-wave PAW DFT in our DFT code. rev-vdW-DF2 made the structures and vibrations, from starts that learned potentials proposed, and r²SCAN+rVV10, optB88-vdW and RPBE are single points on those structures. optB88-vdW is close kin to rev-vdW-DF2, so their agreement shows little, and RPBE has no dispersion, so it binds large fragments too weakly. A star marks what is adsorbed. Each fragment is alone in its cell on a clean face, where a film that grows is crowded and rough. Energies are electronic, with no zero-point energy unless they say so. The slab is Sc32Si32, with its lowest 32 atoms held, in a cell of 1.16 nm² by 25 Å, with a dipole correction. Its k-mesh is 2×2 shifted for structures and 3×3 for energies, which are extrapolated from a Gaussian smearing of 0.2 eV. Each energy had a search for lower electronic states. rev-vdW-DF2's also tested for a magnet, and the other methods have spin only where it found one. Wavenumbers are with the slab held still, so by the reduced mass the stretch of a bond to one of its atoms is too low, by up to about half where that atom is much the lighter. Reactants and products are each at their lowest found, and apart, from runs that aren't among those timed here. For a metal complex that any cycle doses, a whole silane, H2, O2, O3 and N2O, that is only among the forms in which it lands from the gas. Atoms count as bonded within 1.22 times the sum of their covalent radii plus 0.1 Å, and hollows of different stacking aren't told apart.", "search": "The learned potential PET-MAD began 36 scans and 80 guesses with the bonds half made, and refined the lowest, which it also tried at 24 other places. Another learned potential climbed from 32 copies of the lowest tops. DFT tried 1 of the lowest paths, and a lower one may exist. Moves between sites and conformers are taken to be faster than the step. One calculator jumped between all these structures, which is the likely cause of any warning on its trajectory's energy.", "known_errors": ["Against 15 barriers of small molecules on Ru, Rh, Ir and NiAl, derived from measurements (three are those of functionals that match molecular beams, one of them RPBE), the mean absolute error was 0.41 eV (46% of the mean size) in rev-vdW-DF2, 0.50 (55%) in r²SCAN+rVV10, 0.35 (39%) in optB88-vdW and 0.16 (18%) in RPBE. On average rev-vdW-DF2 put the 7 from the gas 0.56 eV (77%) too low, the 5 splittings on the surface 0.29 eV (31%) too low and the 3 recombinations 0.28 eV (22%) too high. In rev-vdW-DF2, 29 differences between them of over 0.2 eV (0.87 on average) were 58% off, and 86% had the right sign. So rev-vdW-DF2 missed our pass mark (0.2 eV and 25%, with differences under 50% off and 85% right in sign). RPBE met it. Trends between faces are barely tested. No measured case had a halogen, a precursor or a large ligand, or was on Mo or a silicide.", "A random 162 steps were searched again on PET-MAD alone, about three times as hard and from another seed. In rev-vdW-DF2 its top was over 0.1 eV lower (about 14% of a typical barrier) in 24, and that much higher in 11. Only 10 of the lower ones were converged saddles that lead to the products, and those were at most 0.5 eV lower.", "As a test of the program alone, VASP made r²SCAN+rVV10 single points on the same structures for 1099 steps of smaller fragments without spin. Its barriers differed from our DFT code's by a mean 0.004 eV (0.6% of their mean size), and by at most 0.03."], "outcome": "The top is a saddle that was converged on DFT's forces, with a negative curvature along its mode. DFT relaxations from its two sides gave the structures before and after it. Those could stop at 0.05 eV/Å, so either may be a shelf and no true minimum.", "top_above_the_reactants_eV": {"rev-vdW-DF2": 2.39, "r²SCAN+rVV10": 2.61, "optB88-vdW": 2.56, "RPBE": 2.63, "range": "0.24 eV, 9% of their mean size (0.22 eV without RPBE)"}, "reaction_energy_eV": {"rev-vdW-DF2": 2.32, "r²SCAN+rVV10": 2.54, "optB88-vdW": 2.39, "RPBE": 2.33, "range": "0.22 eV, 9% of their mean size (0.22 eV without RPBE)", "signs": "agree"}, "rates": {"about": "By transition-state theory, at kT/h over the highest in free energy of the top and the two sides, with no tunnelling, diffusion or count of equivalent paths. Where two fragments meet, a constant is per site, and is to be multiplied by both coverages. The adsorbate's atoms vibrate harmonically on a rigid slab, with imaginary modes and those under 50 cm⁻¹ raised to that, which understates the entropy of what is loosely bound.", "°C": [200, 300, 400], "forward": {"rev-vdW-DF2_zero_point_change_to_the_top_eV": -0.13, "rev-vdW-DF2_prefactor_over_the_top_at_300_°C_per_s": "4.7e+12", "log10_rate_constant_per_s": {"rev-vdW-DF2": [-11.5, -7.2, -4.2], "r²SCAN+rVV10": [-13.8, -9.1, -5.8], "optB88-vdW": [-13.3, -8.7, -5.5], "RPBE": [-14.0, -9.3, -6.0], "range": [2.5, 2.1, 1.8], "range_without_RPBE": [2.3, 1.9, 1.6]}}, "backward": {"rev-vdW-DF2_zero_point_change_to_the_top_eV": -0.1, "rev-vdW-DF2_prefactor_over_the_top_at_300_°C_per_s": "6.9e+11", "log10_rate_constant_per_s": {"rev-vdW-DF2": [12.1, 12.1, 12.1], "r²SCAN+rVV10": [12.2, 12.2, 12.1], "optB88-vdW": [11.1, 11.2, 11.4], "RPBE": [9.7, 10.1, 10.4], "range": [2.5, 2.1, 1.7], "range_without_RPBE": [1.1, 1.0, 0.7]}}}, "in_rev-vdW-DF2": {"apart": {"SiH4*": "Si to 2 Sc; H to 1 Sc (×2)", "Br*": "Br to 2 Sc", "HBr*": "Br to 2 Sc", "SiH3*": "Si to 2 Sc; H to 1 Sc"}, "along_the_path": {"before": {"eV_against_the_top_on_the_structures_mesh": -2.34, "parting_Si1–H2_Å": 1.5, "forming_H2–Br6_Å": 4.76, "bonded": "Si to 2 Sc; H to 1 Sc (×2); Br to 2 Sc"}, "top": {"eV_against_the_top_on_the_structures_mesh": 0.0, "parting_Si1–H2_Å": 3.18, "forming_H2–Br6_Å": 1.48, "bonded": "Si to 4 Sc and 1 Si; H to 2 Sc (×2); Br to 2 Sc"}, "after": {"eV_against_the_top_on_the_structures_mesh": -0.01, "parting_Si1–H2_Å": 3.85, "forming_H2–Br6_Å": 1.49, "bonded": "Si to 4 Sc and 1 Si; H to 2 Sc (×2); Br to 2 Sc"}}, "at_the_top": {"bonds_to_the_slab_Å": {"Si1–Si(s)": [2.41], "Si1–Sc(s)": [2.82, 2.87, 3.2, 3.24], "H4–Sc(s)": [2.11, 2.26], "H5–Sc(s)": [2.1, 2.26], "Br6–Sc(s)": [2.94, 3.29]}, "own_bonds_Å": {"Si1–H3": 1.52, "Si1–H4": 1.82, "Si1–H5": 1.79, "H2–Br6": 1.48}, "bader_charge_e": -1.27, "bader_charges_e": {"Si1": 0.79, "H2": 0.12, "H3": -0.67, "H4": -0.62, "H5": -0.64, "Br6": -0.25}, "work_function_eV": {"clean": 2.93, "with_it": 3.16}, "d_band_centre_of_the_bonded_atoms_when_clean_eV": 1.38, "largest_move_of_a_slab_atom_Å": 0.32, "wavenumbers_cm-1": "99i 23 72 125 159 186 244 309 362 475 508 760 850 1007 1072 1098 1947 2014", "structure_Å": "Si1 0.00 0.00 1.65; H2 -2.52 -1.21 3.16; H3 0.94 1.01 2.30; H4 -1.18 1.38 1.43; H5 1.44 -1.04 1.43; Br6 -3.77 -0.69 2.56; Si(s) 0.19 0.26 -0.74; Sc(s) -2.42 0.29 0.13; Sc(s) -0.10 2.84 0.09; Sc(s) 2.79 0.19 0.08; Sc(s) 0.44 -2.33 0.12; Sc(s) -4.97 -2.43 0.05"}}, "run_times": ["a search for a fragment's poses with the learned potential PET-MAD (69 atoms): 219 s on 16 vCPUs (AMD EPYC).", "a search for a step's saddles with the learned potential PET-MAD (70 atoms): 1,455 s on 16 vCPUs (Intel Xeon).", "rev-vdW-DF2 search for a saddle and its ends in our DFT code, with the learned potential PET-MAD choosing the steps, 2 runs (70 atoms): 532 to 1,104 s each on 16 vCPUs (Intel Xeon).", "rev-vdW-DF2 relaxation of a slab in our DFT code (64 atoms): 66 s on 16 vCPUs (Intel Xeon).", "rev-vdW-DF2 single point on a slab in our DFT code, with a search for lower electronic states, 3 runs (64 to 70 atoms): 26 to 401 s each on 16 vCPUs (AMD EPYC, Intel Xeon).", "r²SCAN+rVV10 single point on a slab in our DFT code, with a search for lower electronic states, 2 runs (64 to 70 atoms): 99 to 148 s each on 16 vCPUs (AMD EPYC).", "optB88-vdW single point on a slab in our DFT code, with a search for lower electronic states, 2 runs (64 to 70 atoms): 34 to 76 s each on 16 vCPUs (AMD EPYC, Intel Xeon).", "RPBE single point on a slab in our DFT code, with a search for lower electronic states, 2 runs (64 to 70 atoms): 44 to 48 s each on 16 vCPUs (AMD EPYC, Intel Xeon).", "searches for saddles and their ends with a learned potential, and not DFT (70 atoms): 55 s on one shared H100.", "rev-vdW-DF2 force constants of an adsorbate by finite differences in our DFT code (70 atoms): 1,094 s on 16 vCPUs (Intel Xeon)."]}